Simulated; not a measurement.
{"formula": "Ru2MnGa", "space_group": "Fm-3m", "property": "phonon spectrum", "method": {"name": "harmonic phonons by finite displacements in r²SCAN", "program": "The DFT code for the forces and phonopy 4.13 for the dynamical matrices, with our own scripts for the force constants, their interpolation and the sums", "known_error": "In our tests on crystals that r²SCAN makes magnetic metals, the highest optical frequency at Γ, without any longitudinal shift, was typically 4% from the measured one and at worst 19% (12 crystals), but it gave a stable ferromagnet (hcp Co) a large imaginary mode in two programs. Those tests had phonopy's usual interpolation, and not this one, which hasn't been tested against measurement. It's least sure for the softest sound waves, which it can make too stiff or too soft, and so for the displacements, above all in layers, chains or molecules."}, "notes": ["The force constants are from frozen waves at 4 distinct wavevectors, on a superlattice that is at least 8 Å across.", "Its magnetic state has less symmetry than its space group, as has any distortion that comes with it, which can split modes, and where it makes two kinds of one named point, the softer is listed.", "The electrons are smeared by 0.15 eV, which weakens any anomaly that comes from the Fermi surface.", "On a superlattice under 10 Å across the displacements may be off by 5% or more, since it has few of the long waves on which they rest.", "The sums over the modes are given whether or not the crystal survives to each temperature, and leave out anharmonicity, thermal expansion, the electrons' part and the spins' part.", "The k-points can move a metal's low modes far: in our tests a denser mesh raised one by half in one metal, and made a large imaginary one real in another.", "An instability that the Fermi surface causes between the calculated wavevectors could be missed, as could a weak one to a uniform strain.", "The Debye temperature is that of a Debye spectrum with the same mean frequency, and can lie far from the usual one, which rests on the sound waves.", "The remaining notes are on the crystal's structure and ground state.", "r²SCAN can give a metal moments that are too large, or that the real one lacks, and can choose the wrong order."], "structure": {"cell": {"a": 5.958}, "sites": [["Ru", "8c", 0.25, 0.25, 0.25], ["Mn", "4a", 0, 0, 0], ["Ga", "4b", 0.5, 0.5, 0.5]], "relaxed_in": "r²SCAN", "starting_structure": "a calculated one from the Materials Cloud three-dimensional crystals database, as copied in the data set Massive Atomic Diversity"}, "values": {"has_imaginary_modes": false, "highest_frequency_cm-1": 286, "optical_frequencies_at_gamma_cm-1": [219, 219, 220, 231, 231, 232, 247, 247, 249], "frequencies_at_zone_boundary_cm-1": {"X": [95, 98, 162, 163, 172, 185, 207, 220, 221, 268, 269, 286], "L": [131, 132, 145, 150, 179, 184, 239, 246, 251, 251, 251, 267]}, "dispersion_cm-1": {"(ζ, 0, 0)": {"ζ = 0": [0, 0, 0, 219, 219, 220, 231, 231, 232, 247, 247, 249], "ζ = 1/4*": [57, 58, 79, 197, 198, 214, 227, 241, 241, 251, 252, 253], "ζ = 1/2*": [104, 105, 144, 164, 164, 199, 213, 238, 238, 261, 261, 267], "ζ = 3/4*": [112, 115, 151, 151, 181, 183, 202, 228, 229, 267, 267, 281], "ζ = 1": [95, 98, 162, 163, 172, 185, 207, 220, 221, 268, 269, 286]}, "(ζ, ζ, 0)": {"ζ = 0": [0, 0, 0, 219, 219, 220, 231, 231, 232, 247, 247, 249], "ζ = 1/4*": [66, 78, 115, 186, 187, 210, 225, 241, 241, 253, 255, 257], "ζ = 1/2*": [102, 128, 152, 165, 186, 189, 213, 229, 238, 261, 265, 266], "ζ = 3/4*": [105, 135, 149, 170, 170, 182, 204, 216, 244, 260, 270, 277], "ζ = 1": [95, 98, 162, 163, 172, 185, 207, 220, 221, 268, 269, 286]}, "(ζ, ζ, ζ)": {"ζ = 0": [0, 0, 0, 219, 219, 220, 231, 231, 232, 247, 247, 249], "ζ = 1/8*": [45, 45, 75, 200, 209, 209, 236, 236, 239, 248, 249, 253], "ζ = 1/4*": [83, 84, 136, 183, 188, 189, 237, 241, 241, 251, 252, 264], "ζ = 3/8*": [113, 114, 163, 166, 166, 188, 234, 244, 246, 251, 253, 268], "ζ = 1/2": [131, 132, 145, 150, 179, 184, 239, 246, 251, 251, 251, 267]}}, "density_of_states": {"bin_width_cm-1": 20, "percent_of_modes": [0, 0, 0, 1, 2, 7, 7, 9, 13, 10, 8, 12, 14, 17, 1]}, "mean_frequency_cm-1": 199, "mean_frequency_by_element_cm-1": {"Ru": 179, "Mn": 236, "Ga": 199}, "debye_temperature_of_the_mean_frequency_K": 381, "widest_gap_cm-1": 0, "zero_point_energy_meV_per_atom": 36.9, "vibrational_free_energy_meV_per_atom": {"50 K": 37, "100 K": 35, "200 K": 21, "298 K": -4, "600 K": -121, "1000 K": -335}, "vibrational_entropy_J_per_K_mol_atoms": {"50 K": 1.3, "100 K": 7.1, "200 K": 19.3, "298 K": 28.2, "600 K": 44.9, "1000 K": 57.4}, "isochoric_heat_capacity_J_per_K_mol_atoms": {"50 K": 4.0, "100 K": 13.3, "200 K": 20.9, "298 K": 23.0, "600 K": 24.4, "1000 K": 24.8}, "isochoric_specific_heat_at_298_K_J_per_g_K": 0.282, "mean_on_site_force_constant_N_per_m": {"Ru": 206, "Mn": 187, "Ga": 176}, "rms_displacement_along_one_axis_at_298_K_Å": {"Ru": 0.056, "Mn": 0.057, "Ga": 0.063}, "rms_displacement_along_one_axis_at_0_K_Å": {"Ru": 0.032, "Mn": 0.037, "Ga": 0.037}}, "ground_state": {"method": "r²SCAN", "program": "dft", "energy_above_hull_meV_per_atom": 0, "magnetic_order": "antiferromagnetic"}, "notes_on_the_results": {"notes": ["For the interpolation, each force constant is shared among its pair's periodic images, with weights that fall as the seventh power of their distance, and the shares are then adjusted to meet Born and Huang's conditions of rotational invariance and zero stress. That leaves the modes at the superlattice's own wavevectors as they were calculated.", "The zone's boundary is listed only where a wave doubles the cell. The softest mode there has 60% of its kinetic energy on Ru and 33% on Ga, and moves the atoms mostly across the wavevector. Ga moves furthest.", "The spectrum has no gap wider than 6 cm⁻¹.", "The forces are those of its calculated antiferromagnetic order at 0 K.", "The dispersion's lines are in the reciprocal axes of the conventional cell, and run from Γ up to the wave that doubles the primitive cell. A point with * is interpolated, which is least sure for the lowest branches, and can make a real mode imaginary, or an imaginary one real. On a superlattice under 10 Å across, a low mode with * can be off by half or more, as one was in our test of HfVGe. The moments make some equivalent directions unlike. Each line is only one of those, and its indices don't say which."]}, "run_times": {"this_property": ["r²SCAN single point, 19 runs (spin-polarised): from 12 s (8 atoms, 1,372 k-points) to 1.9 min (16 atoms, 686 k-points) on 16 vCPUs (AMD EPYC), summing to 24 min.", "phonopy, phonon spectrum and thermal properties from given force constants (4 atoms): 2 s on 4 vCPUs (AMD EPYC).", "phonopy, phonon spectrum and thermal properties from given force constants (4 atoms): 1 s on 1 vCPU (Intel Xeon).", "phonopy, phonon density of states from given force constants (4 atoms): 1 s on 1 vCPU (Intel Xeon).", "phonopy, phonon dispersion from given force constants (4 atoms): 1 s on 1 vCPU (Intel Xeon).", "Together these used 6.4 vCPU-hours."]}}